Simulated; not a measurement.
{"formula": "Sr9Sb3N2", "space_group": "P-3m1", "property": "orbital make-up of the electronic states", "method": {"name": "r²SCAN+rVV10, with Löwdin's projections of the states", "program": "our DFT code", "known_error": "In our tests on 61 crystals, our DFT code and VASP agreed within 0.05 eV on a centre and 1 point on a share nine times in ten, but another choice of orbitals often changes a share by 10 to 60% of itself, and typically moves a centre by 0.1 eV, or by 0.3 for an early metal's d and 0.7 for a metal's p."}, "notes": ["Our DFT code projects the states on free atoms' orbitals, made orthogonal by Löwdin's method, and our own script averages over energy, so counts and shares are approximate.", "A shell's centre is the mean energy of the middle 80% of its filled states, over all its element's atoms, and its marks are the means around their 10% and 90% points. Its count includes its share of the bonds, so a formally empty shell has one too.", "What a shell has below the lowest energy that is counted, as in the 2s bands of N, O and F, is left out, so its count can be short.", "Energies are from the Fermi level, and states are counted down to −12 eV, or −17 for Sb 5s. A shell may have gaps between its marks, so its centre is a mean and needn't be a level. Weight in a distant band can pull a mark far out, and the centre too.", "Densities of states are of both spins, and are converged to about 5%, except beside narrow peaks and in dips. Those at the Fermi level are averaged over about 0.1 eV, so beside a steep edge they take in its tail.", "The rest of the states lies in shells that aren't named, such as most elements' outer s, or in no orbital, as between the atoms. Most metals' empty p shells aren't projected on, so their neighbours' counts and shares take in part of that weight.", "The empty d shell of Sr is projected on for the shares, and not for the counts.", "The d shell of Sr is wide enough to take in part of the neighbours' states, so its weight at the Fermi level can be too high.", "These states are calculated without spin–orbit coupling, which would split Sb 5p."], "structure": {"cell": {"a": 7.369, "c": 9.023}, "sites": [["Sr", "3e", 0.5, 0, 0], ["Sr", "6i", 0.1722, 0.8278, 0.3254], ["Sb", "1a", 0, 0, 0], ["Sb", "2d", "1/3", "2/3", 0.6662], ["N", "2d", "1/3", "2/3", 0.1688]], "relaxed_in": "r²SCAN+rVV10", "starting_structure": "a calculated one from the Alexandria database"}, "values": {"filled_shells": {"Sb 5s": {"electrons_per_atom": 1.8, "centre_eV": -9.89, "lower_mark_eV": -10.0, "upper_mark_eV": -9.4}, "Sb 5p": {"electrons_per_atom": 4.9, "centre_eV": -3.1, "lower_mark_eV": -4.0, "upper_mark_eV": -2.6}, "N 2p": {"electrons_per_atom": 4.9, "centre_eV": -2.98, "lower_mark_eV": -3.8, "upper_mark_eV": -2.5}}, "states_at_the_fermi_level_per_eV_per_atom": 0.19, "mean_states_per_eV_per_atom_in_ranges_from_the_fermi_level": {"−1.5 to 0 eV": 0.14, "−0.3 to 0 eV": 0.15, "0 to 0.3 eV": 0.31, "0 to 1.5 eV": 0.89}, "shares_at_the_fermi_level_percent": {"Sr 4d": 83, "Sb 5p": 5, "Sb 5s": 1, "N 2p": 1, "the rest": 11}, "states_at_the_fermi_level_per_eV_per_atom_of_its_element": {"Sr 4d": 0.24, "Sb 5s": 0.008, "Sb 5p": 0.041, "N 2p": 0.007}}, "ground_state": {"method": "r²SCAN+rVV10", "program": "our DFT code", "energy_above_hull_meV_per_atom": 56, "magnetic_order": "none"}, "notes_on_the_results": {"notes": ["Within 1.5 eV of the Fermi level the density of states, per eV and atom and averaged over about 0.1 eV, is highest (1.19) at +0.85 eV. Unaveraged, it is under 0.002, as in a gap or a very light band, from about −2.13 to −1.13 eV."]}, "run_times": {"this_property": ["Our DFT code, r²SCAN+rVV10 single point with density of states, 2 runs (14 atoms, 144 k-points, 968-point k-mesh for the density of states): 35 to 38 s each on 16 vCPUs (AMD EPYC).", "Of these, the runs added for the analysis of the shells (methods run: r²SCAN+rVV10) used 9.3 vCPU-minutes.", "Of these, the runs added for the analysis of the Fermi level (methods run: r²SCAN+rVV10) used 10 vCPU-minutes.", "A calculation may also rest on runs that weren't added for it."]}}